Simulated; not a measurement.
{"formula": "CaMgSi", "space_group": "Pnma", "property": "relaxed structure and ground state", "method": {"name": "PBE+D3", "program": "dft", "in_general": "The crystal is relaxed with density functional theory in a plane-wave PAW code, using PBE+D3, with spin. That is PBE, a GGA functional, with the D3(BJ) correction for dispersion forces. DFT starts from a learned potential's guess (PET-MAD or PET-OMat) where that lies near the starting structure, and from the starting structure too where the guess goes far. A few collinear magnetic orders are tried wherever a moment survives, and the relaxation keeps the starting symmetry unless such an order lowers it. All this is at 0 K, for perfectly ordered crystals, without zero-point energy, spin–orbit coupling or a Hubbard U."}, "structure": {"cell": {"a": 7.353, "b": 4.375, "c": 8.173}, "sites": [["Ca", "4c", 0.0185, 0.25, 0.1815], ["Mg", "4c", 0.1453, 0.25, 0.5642], ["Si", "4c", 0.2697, 0.25, 0.885]], "relaxed_in": "PBE+D3", "starting_structure": "a measured one from the Crystallography Open Database", "before_relaxation": {"space_group": "Pnma", "cell": {"a": 7.475, "b": 4.427, "c": 8.315}, "sites": [["Ca", "4c", 0.0194, 0.25, 0.1808], ["Mg", "4c", 0.1442, 0.25, 0.5638], ["Si", "4c", 0.2707, 0.25, 0.8856]]}}, "values": {"volume_Å3_per_atom": 21.91, "density_g_per_cm3": 2.34, "formation_energy_eV_per_atom": -0.492, "band_gap_eV": 0.0, "magnetic_order": "none"}, "measured": ["Measured at an unlisted temperature: a = 7.475 Å, b = 4.427 Å and c = 8.315 Å (Whalen et al., Chemistry of Materials, 2010; COD 4000954). The relaxed volume is 4.5% smaller. In the measured cell, the relaxed fractional coordinates put every atom within 0.01 Å of its measured place."], "notes_on_the_results": {"notes": ["Relaxed CaMgSi: space group Pnma, 12 atoms in the primitive cell, 21.91 Å³ per atom, 2.34 g/cm³", "Neighbours: Ca has 5 Si (1 at 3.05, 2 at 3.09 and 2 at 3.16 Å), 6 Mg at 3.25 to 3.44 Å and 2 Ca at 3.70 Å. Mg has 4 Si (2 at 2.71, 1 at 2.78 and 1 at 2.79 Å), 2 Mg at 3.23 Å and 6 Ca at 3.25 to 3.44 Å. Si has 4 Mg (2 at 2.71, 1 at 2.78 and 1 at 2.79 Å) and 5 Ca (1 at 3.05, 2 at 3.09 and 2 at 3.16 Å).", "Formation energy: −0.492 eV per atom, from fcc Ca (space group Fm-3m), hcp Mg (space group P6_3/mmc) and Si (space group Fd-3m).", "Magnetism: no moments survive from a start with parallel spins.", "Band gap (PBE+D3): none, as the valence and conduction bands overlap, by at least 0.09 eV. The density of states at the Fermi level, averaged over about 0.1 eV, is 0.05 per eV per atom."]}, "run_times": {"this_calculation": ["PBE+D3 single point, 4 runs (12 atoms): from 10 s (54 k-points, light settings) to 24 s (45 k-points, spin-polarised) on 4 vCPUs (Intel Xeon), summing to 67 s.", "PBE+D3 relaxation (12 atoms, 144 k-points, 6 steps): 7 s on 16 vCPUs (AMD EPYC).", "PBE+D3 single point with band energies, 2 runs (12 atoms, 90 k-points): 7 s (bands at 120 k-points) and 11 s (bands at 491 k-points) on 16 vCPUs (AMD EPYC).", "PBE+D3 single point with band energies, 2 runs (12 atoms, 90 k-points): 7 s (bands at 28 k-points) and 15 s (bands at 17 k-points) on 4 vCPUs.", "s-dftd3, D3 dispersion energies at several volumes (12 atoms): 1 s on 4 vCPUs (Intel Xeon).", "Together these used 13 vCPU-minutes."]}}